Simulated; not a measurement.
{"series": "A molecule parts over two of the surface's atoms (the proton's relay: H₂O; the surface: hydroxylated monoclinic ZrO₂(-111), with 4.5 bridging OH per nm²; the atoms to which its halves are drawn: Zr and OH)", "what_changes": "the etchant", "about": "These values are gathered from the members' own records, and the series may have further members that aren't given here. A pair of members is compared in the methods that have both. The methods disagree on it if two put it in opposite orders, each by more than any stated margin, and it's otherwise too close to tell if one is within that margin. Signs are counted likewise. A percentage is null where the mean size is within the margin. Agreement between methods doesn't show that they're right.", "quantities": [{"quantity": "the reaction energy, in eV", "methods_and_checks": ["Plane-wave PAW DFT on slabs in the DFT code, with no zero-point terms. A learned potential proposed the structures, r²SCAN+rVV10 converged them, and any other method is a single point on those. This sort of step hasn't been checked against measurements. Where 17 saddles from the same search were set against experiments, mostly for small molecules on silicon and metals, r²SCAN+rVV10's energy from the gas was off by 0.38 eV on average (70% of their mean size), and too low in 16. RPBE has no dispersion term, so can put a state that dispersion binds, as it does a large adsorbed molecule, far too high. The methods' agreement is therefore also counted without it."], "members": [{"member": "HCl", "note": "Its own record lists a doubt. It's to the lowest product found. The path's own is -0.30 eV in r²SCAN+rVV10.", "r²SCAN+rVV10": -0.64, "HSE06-D3(BJ)": -0.79, "rev-vdW-DF2": -0.57, "RPBE": -0.54, "ωB97M-V": -0.67}, {"member": "HF", "note": "Its own record lists a doubt.", "r²SCAN+rVV10": -0.51, "HSE06-D3(BJ)": -0.53, "rev-vdW-DF2": -0.51, "RPBE": -0.7, "ωB97M-V": -0.47}], "agreement": {"margin": 0.03, "all methods but RPBE": {"on_each_member's_sign": {"agree": 2, "disagree": 0}, "on_each_pair's_order": {"agree": 1, "disagree": 0}}, "all methods": {"on_each_member's_sign": {"agree": 2, "disagree": 0}, "on_each_pair's_order": {"agree": 0, "disagree": 1}}, "HSE06-D3(BJ) against r²SCAN+rVV10": {"on_each_member's_sign": {"agree": 2, "disagree": 0}, "on_each_pair's_order": {"agree": 1, "disagree": 0}, "mean_difference": -0.085, "mean_absolute_difference_as_percent_of_the_mean_size": 14.8, "mean_absolute_difference_in_changes_between_members_as_percent_of_their_mean_size": 100.0}, "rev-vdW-DF2 against r²SCAN+rVV10": {"on_each_member's_sign": {"agree": 2, "disagree": 0}, "on_each_pair's_order": {"agree": 1, "disagree": 0}, "mean_difference": 0.035, "mean_absolute_difference_as_percent_of_the_mean_size": 6.1, "mean_absolute_difference_in_changes_between_members_as_percent_of_their_mean_size": 53.8}, "ωB97M-V against r²SCAN+rVV10": {"on_each_member's_sign": {"agree": 2, "disagree": 0}, "on_each_pair's_order": {"agree": 1, "disagree": 0}, "mean_difference": 0.005, "mean_absolute_difference_as_percent_of_the_mean_size": 6.1, "mean_absolute_difference_in_changes_between_members_as_percent_of_their_mean_size": 53.8}, "RPBE against r²SCAN+rVV10": {"on_each_member's_sign": {"agree": 2, "disagree": 0}, "on_each_pair's_order": {"agree": 0, "disagree": 1}, "mean_difference": -0.045, "mean_absolute_difference_as_percent_of_the_mean_size": 25.2, "mean_absolute_difference_in_changes_between_members_as_percent_of_their_mean_size": 223.1}}}]}